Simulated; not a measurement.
{"formula": "Mn2B3", "space_group": "Cmcm", "property": "Bader charges", "method": {"name": "r²SCAN, with Bader's analysis of the density", "program": "our DFT code", "known_error": "In our tests on over 100 crystals, our DFT code's and VASP's mean charges of an element differed by 0.01 e in the median, and by about 0.3 e at most, in perchlorates, where our DFT code's match a calculation with all the electrons."}, "notes": ["Sites are numbered by element in the order of the structure's list, and are given only where an element's atoms differ by 0.05 e or more.", "A Bader charge is not an oxidation state: in a salt it's usually smaller, and in an alloy it also counts how the atoms share the space.", "Our own script averages the atoms' charges, and gives any maximum of the density on a bond between two like atoms of a non-metal or metalloid to those atoms.", "Electrons between the atoms, as in an electride, count as an atom's unless the density has a maximum there.", "The remaining notes are on the crystal's structure and ground state.", "r²SCAN can give a metal moments that are too large, or that the real one lacks, and can choose the wrong order."], "caution": "The crystal's structure or ground state is in some doubt; see the notes after the results.", "structure": {"cell": {"a": 2.989, "b": 18.257, "c": 2.992}, "sites": [["Mn", "4c", 0, 0.0708, 0.25], ["Mn", "4c", 0, 0.7951, 0.25], ["B", "4c", 0, 0.3808, 0.25], ["B", "4c", 0, 0.4759, 0.25], ["B", "4c", 0, 0.6704, 0.25]], "relaxed_in": "r²SCAN", "starting_structure": "a calculated one from the Open Quantum Materials Database"}, "values": {"mean_charges_e": {"Mn": 0.88, "B": -0.58}, "charges_of_unlike_sites_e": {"Mn1": 1.01, "Mn2": 0.74, "B1": -0.57, "B2": -0.53, "B3": -0.66}, "mean_basin_volumes_Å3": {"Mn": 8.8, "B": 7.8}}, "ground_state": {"method": "r²SCAN", "program": "our DFT code", "energy_above_hull_meV_per_atom": 36, "magnetic_order": "antiferromagnetic", "kind_of_order_is_decided_in_this_method": false}, "notes_on_the_results": {"notes": ["The remaining notes are on the crystal's structure and ground state.", "The magnetic order is undecided, since the lowest states are too close to rank with confidence.", "In its magnetic order, a distortion shifts atoms by up to 0.02 Å, which is averaged out in the structure that is given."]}, "run_times": {"this_property": ["Our DFT code, r²SCAN single point with Bader charges (20 atoms, 616 k-points, spin-polarised): 77 s on 16 vCPUs (AMD EPYC)."]}}